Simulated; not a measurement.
{"material": "amorphous SiO₂/largely crystalline HfO₂ with an oxide layer of 75% Be and 25% Sc", "family": "dipole layers between amorphous silica and largely crystalline hafnia", "design": {"dopant": "Sc", "codopant": "Be", "share": 75}, "added_cations_1e14_per_cm2": {"Be": 5.44, "Sc": 1.81}, "method": "Learned potentials made this structure. NEP89 quenched the two films, and PET-MAD relaxed them, and then, with every mass set to 25 u, melted the middle of the stack at 5000 K, held it at 3200 K for 4.5 ps, cooled it to 1400 K in 9 ps and then to 100 K, and relaxed it. r²SCAN at 500 eV (PAW, Γ point, dipole correction) then relaxed it for up to 12 steps, towards 0.12 eV/Å. Atoms tagged 0 stayed where the potentials put them, and those tagged 2 moved as one body. The undoped stacks' and crystalline oxides' values were calculated beforehand in the DFT code, with the same PAW files. A threshold shift is the vacuum step of a blank, which is the same stack with a layer of HfO₂, less this stack's.", "check_against_measurements": "This method missed its check: for six elements, differences between mean shifts were 0.32 V off, where 0.25 was allowed and predicting no change gives 0.44. That supports a large change's direction, and not its size. The other quantities are unchecked. No measured shift was compared for Be. Measured with Sc alone, in other stacks: −0.05 V for a whole film of its oxide, with fixed charge taken out (Adachi et al., ECS Transactions 11(4), 157, 2007).", "limits": "There is no silicon channel, gate metal or fixed charge, and the layer was put at the interface by hand. The potentials have no explicit long-range electrostatics. PET-MAD's energies favour large dipoles more than r²SCAN's do, so it probably exaggerates differences between layers. The slab's free faces can set its gap. The melt's height is fixed by an assumed volume for each oxide, which the added thickness mostly repeats.", "note": "This is one small glass. Its step scatters from glass to glass by 0.6 to 1.2 V, depending on the layer, so only the mean of many is a prediction. A state's shares are as the DFT code divides it among the atoms, and another division would give other shares.", "zero_of_the_shifts": "The blank only adds HfO₂ to HfO₂, which should shift nothing, yet its vacuum step lies 0.26 ± 0.05 V from that of the stack with no layer, for an unknown cause. So the zero of these shifts is unsure by about that much, and those from the blank were mostly more negative than the measured ones.", "threshold_shift_of_all_cells_V": {"mean": 0.051, "standard_error": 0.065, "cells": 128, "mean_from_the_stack_with_no_layer": 0.316}, "r2SCAN": {"vacuum_step_hafnia_less_silica_eV": -0.709, "slab_gap_eV": 4.521, "highest_filled_state_shares": {"O": 0.95, "Si": 0.0, "Hf": 0.04, "Be": 0.0, "Sc": 0.0}, "lowest_empty_state_shares": {"O": 0.4, "Si": 0.0, "Hf": 0.58, "Be": 0.0, "Sc": 0.02}, "threshold_shift_V": -0.63, "largest_force_left_eV_per_angstrom": 0.073, "dopants": {"Be": {"effective_coordination_number": 3.06, "oxygen_bond_angstrom": 1.571, "share_of_its_oxygens_on_Si": 0.53, "share_of_its_oxygens_on_Hf": 0.53}, "Sc": {"effective_coordination_number": 5.36, "oxygen_bond_angstrom": 2.08, "share_of_its_oxygens_on_Si": 0.42, "share_of_its_oxygens_on_Hf": 0.5}}, "Si_O_Si_bridges": 42, "oxygens_on_one_Si": 12, "O_O_bonds": 0}, "structure_from_the_learned_potentials": {"cell_angstrom": [10.5, 10.5, 28.0], "elements": "O Si O O O O Si O O O Si O O O Si O O Si O Si O Si O O O Si O Si Si O Si Si O O O O Si O O O O O Si O O O O O Si Si Si Si O O O O O O O O Si O O Si Si Si O O Si O Si O Hf O O O Hf Hf Hf O O O Hf Hf O O O Hf Hf O O Hf O O O O Hf O O Hf Hf Hf O O O O O O Hf O Hf O O O O O Hf O Hf Hf O Hf O Hf O O O O O O Hf O Hf O O O O O Hf Hf O O O O O O Be Be O O Be O O Be Sc Be O O Be Sc O", "tags": "10101111011001011011101010001011110111000010000100101010010000010110110022222221112212211212111112211222112221112121212121212121221122121211121111111111111111111", "positions_angstrom": [[6.712, 10.279, 16.134], [9.276, 6.598, 8.842], [1.252, 10.193, 10.159], [2.996, 5.014, 5.125], [8.248, 2.986, 10.977], [9.65, 8.713, 10.953], [8.979, 6.152, 13.986], [0.225, 0.083, 12.474], [1.563, 6.036, 6.856], [8.691, 6.391, 10.342], [0.876, 1.648, 12.666], [9.256, 2.443, 7.409], [2.486, 1.594, 8.849], [4.353, 0.665, 17.214], [8.118, 1.306, 7.298], [9.14, 0.665, 10.431], [3.596, 5.402, 12.131], [5.619, 5.34, 8.396], [3.724, 0.676, 11.122], [2.749, 0.326, 9.862], [10.059, 2.537, 12.963], [3.418, 9.474, 7.379], [4.694, 3.128, 11.223], [8.483, 7.932, 8.323], [4.844, 1.634, 13.365], [4.455, 5.193, 5.828], [5.246, 6.572, 5.465], [1.819, 4.564, 6.192], [8.061, 0.494, 15.592], [4.248, 5.209, 7.485], [4.928, 1.61, 11.743], [1.182, 3.565, 10.228], [7.771, 6.02, 15.011], [0.037, 4.347, 11.101], [0.328, 7.123, 8.788], [4.397, 5.574, 15.801], [10.312, 10.155, 10.907], [2.614, 4.283, 10.081], [0.644, 3.569, 8.696], [4.739, 2.2, 7.542], [10.146, 8.079, 6.414], [4.772, 8.794, 6.803], [8.462, 7.673, 11.348], [6.522, 4.073, 7.877], [7.016, 1.912, 6.264], [3.622, 9.763, 8.981], [6.17, 6.789, 7.924], [6.398, 1.129, 11.152], [5.922, 2.996, 6.786], [5.887, 7.631, 6.55], [7.747, 1.534, 10.315], [8.675, 8.676, 6.898], [10.414, 6.301, 14.779], [8.685, 10.321, 6.947], [1.377, 2.2, 11.186], [0.257, 4.085, 6.089], [2.465, 3.141, 6.713], [8.838, 7.312, 12.876], [2.119, 8.528, 7.232], [7.323, 1.287, 8.713], [10.026, 3.853, 7.542], [3.101, 0.407, 6.646], [5.366, 3.873, 5.526], [3.67, 6.915, 12.735], [0.922, 7.451, 7.295], [9.357, 3.663, 12.002], [8.819, 4.695, 13.141], [9.201, 5.213, 7.943], [4.019, 4.528, 10.843], [5.139, 5.313, 9.936], [3.167, 1.871, 7.394], [7.318, 8.254, 6.06], [9.736, 2.389, 21.346], [8.381, 9.393, 22.806], [3.131, 5.889, 22.816], [8.381, 5.888, 22.808], [9.749, 5.888, 21.339], [7.08, 4.136, 22.445], [9.749, 9.39, 21.337], [7.047, 5.808, 19.024], [3.952, 9.488, 15.164], [9.44, 2.423, 19.232], [1.834, 7.638, 22.446], [7.086, 7.639, 22.437], [4.215, 6.049, 19.267], [8.323, 0.653, 20.856], [5.931, 2.391, 22.874], [3.222, 0.79, 15.264], [8.235, 7.635, 18.705], [3.073, 4.131, 20.865], [9.306, 4.433, 16.897], [1.826, 0.641, 22.453], [9.22, 0.202, 16.833], [4.206, 9.42, 19.203], [1.588, 6.029, 18.756], [6.689, 7.584, 17.305], [5.593, 9.341, 17.485], [0.679, 2.389, 22.875], [5.602, 4.137, 21.061], [5.357, 2.457, 17.548], [2.5, 4.135, 18.796], [4.497, 5.889, 21.343], [0.353, 4.136, 21.063], [5.941, 5.894, 22.866], [1.759, 2.335, 18.772], [9.542, 9.402, 19.212], [3.085, 7.641, 20.862], [5.601, 0.643, 21.061], [4.484, 2.39, 21.352], [4.316, 2.177, 19.246], [2.811, 0.646, 18.684], [7.041, 9.58, 18.82], [5.942, 9.388, 22.867], [4.905, 6.853, 13.809], [5.612, 7.641, 21.049], [7.044, 2.106, 18.512], [7.08, 0.642, 22.445], [7.693, 2.064, 15.532], [4.496, 9.391, 21.345], [0.391, 9.332, 16.89], [3.122, 2.392, 22.834], [2.825, 7.668, 18.816], [8.324, 4.13, 20.857], [8.271, 4.124, 18.642], [0.69, 5.893, 22.87], [1.662, 9.313, 18.569], [3.13, 9.392, 22.817], [4.144, 2.726, 15.607], [0.353, 0.643, 21.062], [3.072, 0.653, 20.867], [5.512, 5.924, 17.705], [4.213, 7.704, 17.325], [1.828, 4.136, 22.452], [8.373, 2.391, 22.825], [1.921, 4.533, 16.742], [0.363, 7.64, 21.053], [0.392, 9.044, 14.814], [8.336, 7.641, 20.852], [8.462, 0.648, 18.788], [0.274, 5.847, 17.071], [1.82, 0.418, 16.637], [0.689, 9.386, 22.869], [4.184, 4.113, 17.724], [4.125, 7.956, 11.59], [8.702, 10.436, 14.247], [9.533, 5.814, 19.097], [5.324, 5.507, 14.515], [5.543, 8.178, 11.348], [1.642, 7.517, 16.336], [1.95, 1.471, 13.813], [0.983, 7.534, 14.68], [6.973, 8.235, 11.213], [2.369, 7.281, 13.676], [10.037, 9.901, 13.888], [3.572, 7.569, 15.387], [5.061, 2.869, 14.296], [5.933, 4.116, 14.211], [6.622, 4.189, 17.109], [3.462, 4.308, 16.244], [7.684, 4.026, 15.351], [9.692, 7.66, 17.253]]}, "structure_after_r2SCAN": {"cell_angstrom": [10.5, 10.5, 28.0], "elements": "O Si O O O O Si O O O Si O O O Si O O Si O Si O Si O O O Si O Si Si O Si Si O O O O Si O O O O O Si O O O O O Si Si Si Si O O O O O O O O Si O O Si Si Si O O Si O Si O Hf O O O Hf Hf Hf O O O Hf Hf O O O Hf Hf O O Hf O O O O Hf O O Hf Hf Hf O O O O O O Hf O Hf O O O O O Hf O Hf Hf O Hf O Hf O O O O O O Hf O Hf O O O O O Hf Hf O O O O O O Be Be O O Be O O Be Sc Be O O Be Sc O", "tags": "10101111011001011011101010001011110111000010000100101010010000010110110022222221112212211212111112211222112221112121212121212121221122121211121111111111111111111", "positions_angstrom": [[6.828, 10.3, 15.894], [9.276, 6.598, 8.842], [1.251, 10.178, 10.074], [2.996, 5.014, 5.125], [8.26, 3.024, 10.916], [9.626, 8.756, 10.864], [9.043, 6.213, 13.901], [0.297, 0.095, 12.38], [1.563, 6.036, 6.856], [8.69, 6.397, 10.334], [0.88, 1.672, 12.594], [9.256, 2.443, 7.409], [2.486, 1.594, 8.849], [4.501, 0.661, 16.892], [8.118, 1.306, 7.298], [9.18, 0.719, 10.385], [3.573, 5.314, 12.078], [5.619, 5.34, 8.396], [3.725, 0.634, 11.107], [2.746, 0.318, 9.844], [10.05, 2.54, 12.879], [3.418, 9.474, 7.379], [4.704, 3.066, 11.133], [8.483, 7.932, 8.323], [4.878, 1.595, 13.288], [4.455, 5.193, 5.828], [5.246, 6.572, 5.465], [1.819, 4.564, 6.192], [8.155, 0.501, 15.302], [4.248, 5.209, 7.485], [4.953, 1.562, 11.674], [1.216, 3.58, 10.198], [7.813, 6.057, 14.891], [0.09, 4.384, 11.07], [0.328, 7.123, 8.788], [4.496, 5.588, 15.528], [10.326, 10.176, 10.838], [2.656, 4.265, 9.985], [0.644, 3.569, 8.696], [4.739, 2.2, 7.542], [10.146, 8.079, 6.414], [4.772, 8.794, 6.803], [8.458, 7.711, 11.299], [6.522, 4.073, 7.877], [7.016, 1.912, 6.264], [3.622, 9.763, 8.981], [6.17, 6.789, 7.924], [6.439, 1.109, 11.126], [5.922, 2.996, 6.786], [5.887, 7.631, 6.55], [7.771, 1.553, 10.295], [8.675, 8.676, 6.898], [10.505, 6.316, 14.629], [8.685, 10.321, 6.947], [1.391, 2.206, 11.117], [0.257, 4.085, 6.089], [2.465, 3.141, 6.713], [8.896, 7.382, 12.811], [2.119, 8.528, 7.232], [7.323, 1.287, 8.713], [10.026, 3.853, 7.542], [3.101, 0.407, 6.646], [5.366, 3.873, 5.526], [3.654, 6.88, 12.528], [0.922, 7.451, 7.295], [9.387, 3.691, 11.928], [8.865, 4.743, 13.054], [9.201, 5.213, 7.943], [4.041, 4.475, 10.788], [5.174, 5.293, 9.936], [3.167, 1.871, 7.394], [7.318, 8.254, 6.06], [9.952, 2.388, 21.028], [8.598, 9.392, 22.489], [3.347, 5.888, 22.498], [8.597, 5.888, 22.49], [9.965, 5.887, 21.021], [7.296, 4.136, 22.128], [9.965, 9.39, 21.02], [7.238, 5.806, 18.698], [3.98, 9.511, 14.775], [9.624, 2.42, 18.913], [2.05, 7.638, 22.128], [7.302, 7.639, 22.12], [4.434, 6.092, 18.954], [8.539, 0.652, 20.538], [6.148, 2.39, 22.556], [3.337, 0.808, 15.031], [8.381, 7.624, 18.403], [3.289, 4.131, 20.547], [9.434, 4.401, 16.583], [2.043, 0.64, 22.136], [9.343, 0.243, 16.512], [4.412, 9.434, 18.908], [1.764, 6.028, 18.516], [6.849, 7.607, 17.032], [5.774, 9.348, 17.27], [0.895, 2.388, 22.558], [5.818, 4.136, 20.744], [5.502, 2.465, 17.25], [2.648, 4.13, 18.526], [4.713, 5.889, 21.026], [0.569, 4.136, 20.745], [6.157, 5.894, 22.548], [1.948, 2.322, 18.511], [9.792, 9.447, 18.819], [3.302, 7.641, 20.544], [5.817, 0.642, 20.744], [4.701, 2.39, 21.035], [4.524, 2.15, 18.944], [2.985, 0.633, 18.398], [7.254, 9.556, 18.572], [6.158, 9.387, 22.55], [4.965, 6.88, 13.522], [5.828, 7.64, 20.732], [7.217, 2.105, 18.183], [7.296, 0.641, 22.127], [7.765, 2.064, 15.209], [4.712, 9.39, 21.028], [0.496, 9.349, 16.76], [3.339, 2.391, 22.516], [3.0, 7.648, 18.509], [8.54, 4.13, 20.539], [8.431, 4.095, 18.324], [0.906, 5.892, 22.552], [1.864, 9.304, 18.364], [3.346, 9.392, 22.5], [4.222, 2.805, 15.39], [0.569, 0.643, 20.745], [3.288, 0.652, 20.549], [5.687, 5.931, 17.384], [4.392, 7.746, 17.012], [2.044, 4.136, 22.134], [8.589, 2.39, 22.507], [2.056, 4.532, 16.488], [0.58, 7.639, 20.735], [0.456, 9.037, 14.661], [8.552, 7.641, 20.534], [8.628, 0.674, 18.476], [0.404, 5.823, 16.842], [1.949, 0.393, 16.431], [0.905, 9.386, 22.551], [4.339, 4.132, 17.482], [4.076, 7.858, 11.322], [8.732, 10.385, 13.956], [9.733, 5.768, 18.774], [5.375, 5.518, 14.228], [5.523, 8.103, 11.263], [1.783, 7.533, 16.149], [1.974, 1.557, 13.712], [1.069, 7.561, 14.533], [6.959, 8.239, 11.171], [2.387, 7.272, 13.482], [10.098, 9.857, 13.733], [3.668, 7.611, 15.136], [5.126, 2.91, 14.101], [6.002, 4.139, 13.916], [6.754, 4.176, 16.819], [3.599, 4.309, 16.002], [7.786, 4.021, 15.053], [9.818, 7.636, 16.981]]}, "run_times": ["melt and quench of 2 cells with the learned potential PET-MAD, 64 runs (161 atoms): 1,920 to 4,810 s each on 4 vCPUs (AMD EPYC, Intel Xeon).", "r²SCAN relaxation, 128 runs (161 atoms): 111 to 1,269 s each on 16 vCPUs (AMD EPYC, Intel Xeon).", "HSE06 single point, 4 runs (161 atoms): 605 to 812 s each on 16 vCPUs (AMD EPYC, Intel Xeon)."]}